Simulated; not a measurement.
{"reaction": "ZnCl(OEt) → ZnCl + OEt", "what": "Loss of OEt from chloro(ethoxo)zinc as a radical, in the gas", "ligands": {"OEt": "ethoxo"}, "about": "Each species is calculated as one uncharged molecule in vacuum, in its lowest form found, whatever its form in a real solid, liquid or vapour. Molecules are chosen to fill series, and some have never been made.", "series": ["Loss of OEt from MCl(OEt) as a radical, in the gas", "Loss of X from ZnClX as a radical, in the gas", "Loss of OEt from Zn(OEt)Z as a radical, in the gas"], "method": {"program": "The DFT code, in Gaussian basis sets, with all electrons and scalar relativity (X2C).", "structures": "Shapes, conformers and spins were searched with the learned potential OrbMol-v2. The lowest few of each spin were then relaxed in PBE0-D3(BJ), which also gave the harmonic vibrations. That used x2c-TZVPPall on C and H, and the energies' basis on other atoms.", "energies": "Single points on those structures, each with a search for lower electronic states, in x2c-TZVPPall (quadruple zeta from K on) with added diffuse functions, and with no counterpoise correction. Open shells are unrestricted, and so is a singlet where that lowers it. Each species has the spin that is lowest in ωB97M-V, which is the main method. ωB97M(2) is a double hybrid.", "CCSD(T)": "On restricted Hartree–Fock orbitals, in x2c-TZVPPall, plus MP2's change on going to x2c-QZVPPall with added diffuse functions. Hf to Hg instead have cc-pwCVTZ-PP and cc-pwCVQZ-PP, with core potentials. The valence is correlated, with any shells just under it, and the rest is frozen. It isn't extrapolated to a complete basis.", "thermal_terms": "An ideal gas at 1 bar, of rigid rotors with PBE0-D3(BJ)'s unscaled harmonic vibrations. The entropy of modes under about 100 cm⁻¹ is damped by Grimme's formula. Only one conformer counts, so entropies and free energies of floppy molecules are rough. All the methods share these terms, and the spin–orbit shift.", "charges_and_bond_orders": "Intrinsic charges and spin populations come from the DFT code's own form of intrinsic atomic orbitals, and bond orders are Wiberg–Mayer indices in similar orbitals.", "spin_orbit_coupling": "Only degenerate radicals' first-order lowering is counted, from their PBE0 orbitals, or for a free atom from the DFT code's built-in PBE atom."}, "check_against_measurements": "This reaction counts as unchecked, as the check had too few cases like it. On 36 measured main-group bond enthalpies (nearly all to H, halogens or alkyls, and none of them to Ga or In), ωB97M-V is off by a mean of 10 kJ/mol (3.1%), and passes the marks that were set beforehand.", "check_of_the_search": "Of 139 random reactions that were searched again, with 2.5 times the effort and other random starts, 0 of 263 species and 2 of 32 saddles came out over 4 kJ/mol lower. The largest fall in a barrier was 41 kJ/mol (13%). The reaction enthalpies moved by a mean of 0.1 kJ/mol (0.04%). That leaves out 1 whose repeat hadn't ended.", "doubts": ["Some of these results are doubtful; see the notes after them."], "products_less_reactants": {"enthalpy_at_298_K_kJ_per_mol": {"ωB97M-V": 338.0, "PBE0-D3(BJ)": 321.0, "r²SCAN-D4": 323.5, "ωB97M(2)": 349.3, "CCSD(T)": 365.0}, "agreement": "The 5 values agree on its sign. They span 44 kJ/mol, or 13% of ωB97M-V's.", "its_parts_kJ_per_mol": {"ωB97M-V electronic energy": 350.5, "spin–orbit shift": 0.0, "PBE0-D3(BJ) zero-point energy": -15.0, "heating to 298 K": 2.5}, "PBE0-D3(BJ)_entropy_at_298_K_J_per_mol_K": 161, "ωB97M-V_Gibbs_energy_at_1_bar_kJ_per_mol": {"298 K": 290, "500 K": 256, "700 K": 221}, "D3(BJ)_dispersion's_part_of_PBE0's_value_kJ_per_mol": 6.5}, "the_broken_bond_in_PBE0-D3(BJ)": {"ligand": "OEt", "distances_Å": {"Zn–O": 1.756}, "bond_order": 0.47, "relaxed_force_constant_N_per_m": 358, "ligand's_intrinsic_charge_e": -0.7, "ligand's_Bader_charge_e": -0.59, "electronic_energy_to_part_the_unrelaxed_fragments_kJ_per_mol": 342, "their_relaxation_afterwards_kJ_per_mol": {"the rest": -4, "the ligand": -6}}, "ceilings_on_the_rate": {"method": "A rough ceiling, as no path was searched: the equilibrium constant, times the rate at which the two products would rejoin if every collision of hard spheres 5 Å across did so, and at most kT/h. A barrier to rejoining, a change of spin or the need to line up makes the real rate lower, perhaps by powers of ten. It's the forward rate alone, in the high-pressure limit, so a small molecule at a reactor's pressure can be far slower, and a surface far faster. The rates aren't checked against measurements, and an error of 10 kJ/mol changes one 8-fold at 300 °C. The methods share their entropies, whose error can be tenfold too, and isn't in the spread.", "200 °C": {"log10_of_the_rate_per_s": {"ωB97M-V": -18.9, "PBE0-D3(BJ)": -17.0, "r²SCAN-D4": -17.3, "ωB97M(2)": -20.1, "CCSD(T)": -21.9}, "spread_across_methods_in_powers_of_ten": 4.9, "in_ωB97M-V": {"set_by": "the products' parting", "ΔH_kJ_per_mol": 338, "log10_of_the_prefactor_of_exp(−ΔH/RT)_per_s": 18.4}}, "300 °C": {"log10_of_the_rate_per_s": {"ωB97M-V": -12.4, "PBE0-D3(BJ)": -10.8, "r²SCAN-D4": -11.0, "ωB97M(2)": -13.4, "CCSD(T)": -14.8}, "spread_across_methods_in_powers_of_ten": 4.0, "in_ωB97M-V": {"set_by": "the products' parting", "ΔH_kJ_per_mol": 337, "log10_of_the_prefactor_of_exp(−ΔH/RT)_per_s": 18.4}}, "400 °C": {"log10_of_the_rate_per_s": {"ωB97M-V": -7.8, "PBE0-D3(BJ)": -6.5, "r²SCAN-D4": -6.6, "ωB97M(2)": -8.6, "CCSD(T)": -9.9}, "spread_across_methods_in_powers_of_ten": 3.4, "in_ωB97M-V": {"set_by": "the products' parting", "ΔH_kJ_per_mol": 337, "log10_of_the_prefactor_of_exp(−ΔH/RT)_per_s": 18.4}}}, "species": [{"species": "ZnCl(OEt)", "name": "chloro(ethoxo)zinc", "formula": "C2H5ClOZn", "spin": "singlet", "starts_relaxed": {"by the learned potential": 32, "by DFT, until clearly higher": 2}, "in_PBE0-D3(BJ)": {"bonds_to_the_centre": [{"ligand": "Cl", "count": 1, "distances_Å": {"Zn–Cl": 2.067}, "bond_order": 0.52, "relaxed_force_constant_N_per_m": 267, "ligand's_intrinsic_charge_e": -0.67}, {"ligand": "OEt", "count": 1, "distances_Å": {"Zn–O": 1.756}, "bond_order": 0.47, "relaxed_force_constant_N_per_m": 358, "ligand's_intrinsic_charge_e": -0.7}], "angles_degrees": {"Cl–Zn–O": [175]}, "centre's_charge_e": {"intrinsic": 1.38, "Bader": 1.16}, "dipole_moment_D": 1.94, "highest_filled_level_eV": -7.68, "orbital_gap_eV": 6.54, "zero_point_energy_kJ_per_mol": 186.4, "entropy_at_298_K_J_per_mol_K": 363, "strongest_harmonic_infrared_bands_[cm⁻¹,km/mol]": [[646, 58], [1161, 183], [3000, 82], [3038, 29], [3092, 43]], "atoms_Å": "Zn 0.000 0.000 0.000; Cl -0.786 0.848 1.714; C 2.882 -0.549 -0.859; C 1.851 -0.722 -1.954; O 0.530 -0.781 -1.481; H 3.897 -0.537 -1.264; H 2.816 -1.363 -0.133; H 2.734 0.402 -0.332; H 2.046 -1.657 -2.493; H 1.950 0.093 -2.683"}}, {"species": "ZnCl", "name": "zinc monochloride", "formula": "ClZn", "spin": "doublet", "⟨S²⟩_in_ωB97M-V": 0.753, "starts_relaxed": {"by the learned potential": 8, "by DFT, until clearly higher": 1}, "in_PBE0-D3(BJ)": {"bonds_to_the_centre": [{"ligand": "Cl", "count": 1, "distances_Å": {"Zn–Cl": 2.141}, "bond_order": 0.5, "relaxed_force_constant_N_per_m": 191, "ligand's_intrinsic_charge_e": -0.76}], "centre's_charge_e": {"intrinsic": 0.76, "Bader": 0.58}, "centre's_intrinsic_spin_population": 0.76, "dipole_moment_D": 2.68, "highest_filled_level_eV": -6.67, "orbital_gap_eV": 3.07, "zero_point_energy_kJ_per_mol": 2.2, "entropy_at_298_K_J_per_mol_K": 244, "strongest_harmonic_infrared_bands_[cm⁻¹,km/mol]": [[376, 42]], "atoms_Å": "Zn 0.000 0.000 0.000; Cl 0.016 0.738 2.009"}}, {"species": "OEt", "name": "ethoxyl radical", "formula": "C2H5O", "smiles": "CC[O]", "spin": "doublet", "⟨S²⟩_in_ωB97M-V": 0.754}], "notes_on_the_results": {"doubts": ["ωB97M-V's reaction energy is 27 kJ/mol below CCSD(T)'s 377 (both electronic), so the main value is unsure."]}, "run_times": ["search over shapes, conformers and spins, with the learned potential OrbMol-v2, 3 runs (2 to 10 atoms): 15 to 42 s each on 4 vCPUs (AMD EPYC).", "PBE0-D3(BJ) relaxations and vibrations, in the DFT code, 3 runs (2 to 10 atoms): 14 to 176 s each on 4 vCPUs (AMD EPYC).", "single points in four functionals, with PBE0's charges and bond orders, in the DFT code, 3 runs (2 to 10 atoms): 10 to 81 s each on 4 vCPUs (AMD EPYC).", "CCSD(T) in a triple-zeta basis, and MP2 in a quadruple-zeta one, in the DFT code (10 atoms): 66 s on 16 vCPUs (AMD EPYC).", "CCSD(T) in a triple-zeta basis, and MP2 in a quadruple-zeta one, in the DFT code (2 atoms): 9 s on 4 vCPUs (AMD EPYC).", "CCSD(T) in a triple-zeta basis, and MP2 in a quadruple-zeta one, in the DFT code (8 atoms): 27 s on 8 vCPUs (AMD EPYC).", "PBE0-D3(BJ) single points of the two unrelaxed fragments, in the DFT code (8 atoms): 12 s on 4 vCPUs (AMD EPYC)."]}